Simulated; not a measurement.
{"formula": "Nb4VSn2", "space_group": "R-3m", "property": "magnetocrystalline anisotropy and orbital moments", "method": {"name": "r²SCAN with spin–orbit coupling, in the projected form, by second variation, summed by tetrahedra", "program": "dft", "known_error": "On 20 ferromagnetic metals in our tests, given their measured structures and orders, it had the measured easy direction for 16 and the anisotropy constant within a factor of two for 10, but another order can reverse its sign. r²SCAN has no unique form for spins that can tilt. On 60 random magnets with small cells, in the DFT code but with smearing, older PAW data and coarser k-meshes, the spin–orbit part in its multicollinear form, which we trust less, differed from the projected form's by a median of 21%, and had the other sign for 6. In the projected form, second variation came within 10% of self-consistent runs for 56 of the 58 of those that had both."}, "notes": ["The anisotropy is for 0 K, and includes the dipolar energy. We haven't tested the orbital moments against measurements.", "An element's sites are numbered as they come in the structure.", "The remaining notes are on the crystal's structure and ground state.", "r²SCAN can give a metal moments that are too large, or that the real one lacks, and can choose the wrong order."], "structure": {"cell": {"a": 4.733, "c": 20.046}, "sites": [["Nb", "6c", 0, 0, 0.1343], ["Nb", "6c", 0, 0, 0.4311], ["V", "3a", 0, 0, 0], ["Sn", "6c", 0, 0, 0.2787]], "relaxed_in": "r²SCAN", "starting_structure": "a calculated one from the Alexandria database"}, "values": {"anisotropy_constant_MJ_per_m3": -0.41, "anisotropy_energy_meV_per_magnetic_atom": -0.33, "easy_plane_at_right_angles_to": "c", "direction_is_clear_of_the_k_point_error": true, "spin_magnetisation_T": 0.12, "orbital_moments_μB": {"spins along c": {"Nb1": -0.003, "Nb2": 0.003, "V": -0.018}, "spins along a": {"Nb1": -0.003, "Nb2": 0.0, "V": -0.038}}}, "ground_state": {"method": "r²SCAN", "program": "dft", "energy_above_hull_meV_per_atom": 96, "magnetic_order": "ferromagnetic"}, "notes_on_the_results": {"notes": ["Spin–orbit coupling is added to the collinear state by second variation. In r²SCAN the spin moments within atomic spheres are Nb1 −0.08, Nb2 −0.09, V 1.62 μB.", "The spins lie in the plane at right angles to c. Along c they cost 0.331 meV per magnetic atom more, so K = −0.41 MJ/m³, to within about 0.02 from the k-points and how they are summed.", "In meV per magnetic atom, the energy along a less that along c is made of −0.321 from spin–orbit coupling in second variation with smearing, −0.002 from removing the smearing and −0.009 from the dipolar fields between the atoms (without a sample's shape). Half the change in each element's spin–orbit energy is Nb −0.193, V −0.146, Sn +0.011. That splits what two elements cause together equally between them, and would add up to the first part if second order were exact.", "Orbital moments are means over a site's atoms, projected on orthogonalised (Löwdin) atomic orbitals, in second variation, and positive where parallel to the atom's spin.", "The anisotropy field 2|K|/M would be 8.9 T, but no field, magnetic hardness or energy product is given as a value where μ₀M is under 0.2 T.", "The dipolar part is summed over the spin density of the run without spin–orbit coupling. It leaves out each atom's field on itself, taking an atom to be all the points that lie nearest to it. With touching spheres as the atoms, it would be −0.012 meV per magnetic atom, in place of −0.009.", "In its projected form, r²SCAN sees the spin density only along the direction that is being tested, so a tilt of the spins away from that direction has no exchange field.", "The finest k-mesh has 2,560 points. The directions' energies are summed on it by tetrahedra, which have no smearing but converge more slowly with the k-mesh. The density, the spin and orbital moments and the elements' shares have a Gaussian smearing of 0.1 eV. The PAW data and the cutoff, of 429 eV, are the defaults of the DFT code."]}, "run_times": {"this_property": ["r²SCAN single point (7 atoms, 320 k-points, spin-polarised): 26 s on 4 vCPUs (Intel Xeon).", "NumPy and SciPy, dipolar sum over the spin density: 6 s on 4 vCPUs (Intel Xeon).", "r²SCAN single point with force-theorem magnetic anisotropy, continued from the converged state (7 atoms, 320 k-points, 2,560-point k-mesh for the non-self-consistent bands, spin-polarised): 3.4 min on 4 vCPUs (Intel Xeon).", "Together these used 16 vCPU-minutes."]}}